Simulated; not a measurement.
{"formula": "CaAu8Sn2", "space_group": "Immm", "property": "electric field gradients and quadrupole couplings", "method": {"name": "r²SCAN", "program": "dft", "known_error": "These runs use's own PAW data, which differ from the ground state's."}, "notes": ["The gradients are for atoms at rest. Vzz is the tensor's principal value of largest size. A coupling is the size of eQVzz/h, for the isotope's tabulated quadrupole moment Q (Stone, IAEA, INDC(NDS)-0833, 2021). A site's number counts its element's sites in the structure's order.", "Spin–orbit coupling is left out, which can move the gradients at and beside Au and Sn. In our tests it moved some heavy elements' by next to nothing, and Bi's in Bi₂Se₃ by over half."], "caution": "Some of these results are doubtful; see the notes after them.", "values": {"sites": {"Ca": {"Vzz_1e21_V_per_m2": 1.09, "asymmetry": 0.29, "isotope": "43Ca", "quadrupole_coupling_size_MHz": 1.07, "highest_NQR_line_MHz": 0.227}, "Au1": {"Vzz_1e21_V_per_m2": -5.05, "asymmetry": 0.69, "Vzz_axis": "along a", "isotope": "197Au", "quadrupole_coupling_size_MHz": 66.8, "highest_NQR_line_MHz": 35.9}, "Au2": {"Vzz_1e21_V_per_m2": -16.9, "asymmetry": 0.02, "Vzz_axis": "along a", "isotope": "197Au", "quadrupole_coupling_size_MHz": 223, "highest_NQR_line_MHz": 111}, "Au3": {"Vzz_1e21_V_per_m2": 26.5, "asymmetry": 0.52, "Vzz_axis": "at 81° to its shortest bond (to Au)", "isotope": "197Au", "quadrupole_coupling_size_MHz": 351, "highest_NQR_line_MHz": 183}, "Sn": {"Vzz_1e21_V_per_m2": 5.18, "asymmetry": 0.4}}}, "structure": {"cell": {"a": 4.525, "b": 5.605, "c": 18.184}, "sites": [["Ca", "2a", 0, 0, 0], ["Au", "4i", 0, 0, 0.1782], ["Au", "4j", 0.5, 0, 0.4235], ["Au", "8l", 0, 0.2593, 0.4004], ["Sn", "4j", 0.5, 0, 0.2687]], "relaxed_in": "r²SCAN", "starting_structure": "a calculated one from the Alexandria database"}, "ground_state": {"method": "r²SCAN", "program": "dft", "energy_above_hull_meV_per_atom": 59, "magnetic_order": "none"}, "notes_on_the_results": {"notes": ["By Löwdin's projections in the DFT code, Au1's d orbitals hold 9.66 electrons, and dxy + dx²−y² − (dxz + dyz)/2 − dz² is +0.02, with z along the axis of Vzz; Au2's d orbitals hold 9.69 electrons, and dxy + dx²−y² − (dxz + dyz)/2 − dz² is 0.00, with z along the axis of Vzz; Au3's d orbitals hold 9.74 electrons, and dxy + dx²−y² − (dxz + dyz)/2 − dz² is −0.05, with z along the axis of Vzz. These counts move charge from anions to cations, so they compare only between sites with like neighbours, and to about 0.03 electron. A positive imbalance makes Vzz more positive, but uneven p orbitals, which aren't counted, often outweigh it.", "The gradient at Au1, Au2 and Au3 is less sure than the known error says. Those of linear gold(I) were 11 to 38% too small, and those of square-planar gold(III) up to 1.9 mm/s off, most of all where the measured one is near zero.", "At Ca and Sn, a coarser mesh of k-points may change the gradient by up to a quarter, or by 0.04 × 10²¹ V/m² where it is small.", "The remaining notes are on the crystal's structure and ground state.", "The crystal's relaxation began in space group C2/m with 11 atoms in the primitive cell, and ended within 0.03 Å of the higher symmetry of space group Immm."]}, "run_times": {"this_property": ["r²SCAN single point with electric field gradients (11 atoms, 784 k-points): 98 s on 16 vCPUs (Intel Xeon).", "r²SCAN single point with electric field gradients on a coarser k-mesh as a check (11 atoms, 405 k-points): 55 s on 4 vCPUs (Intel Xeon).", "r²SCAN single point (11 atoms, 405 k-points): 35 s on 16 vCPUs (Intel Xeon).", "Together these used 39 vCPU-minutes."]}}